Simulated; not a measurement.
{"formula": "BaCaZnP2", "space_group": "Cmc2_1", "property": "self-trapping of a carrier as a small polaron", "of": {"carrier": "hole"}, "method": {"name": "r²SCAN+rVV10 supercell at one k-point, searched from several distortions in PBEsol, with the carrier's self-interaction avoided by taking its energy from an orbital of the distorted, neutral cell and its forces from a run with a twentieth of it", "program": "VASP 6.6.1, with our DFT code for the permittivities", "known_error": "In 34 cases in oxides and halides, of which only three were free holes, it agreed with measurement on whether a carrier traps itself."}, "notes": ["A starting distortion around a single atom was calculated for P, and for no other element.", "Only a few of the crystal's bonds and sites were distorted, so a trap elsewhere isn't ruled out."], "caution": "The crystal's structure or ground state is in some doubt; see the notes after the results.", "values": {"trapping_energy_eV": 0.0}, "structure": {"cell": {"a": 4.205, "b": 16.826, "c": 6.932}, "sites": [["Ba", "4a", 0, 0.2021, 0], ["Ca", "4a", 0, 0.0251, 0.2988], ["Zn", "4a", 0, 0.4114, 0.1404], ["P", "4a", 0, 0.1563, 0.5543], ["P", "4a", 0, 0.446, 0.5078]], "relaxed_in": "r²SCAN+rVV10", "starting_structure": "a calculated one from the Open Quantum Materials Database"}, "ground_state": {"method": "r²SCAN+rVV10", "program": "our DFT code", "energy_above_hull_meV_per_atom": 0, "magnetic_order": "none"}, "notes_on_the_results": {"notes": ["The supercell has 50 atoms, and its images lie 10.9 Å apart. In that cell, at one mean-value k-point, away from Γ, VASP relaxed two starting distortions with PBEsol, in which none bound the hole, and then the likeliest of them with r²SCAN+rVV10. In r²SCAN+rVV10, at that k-point, the undistorted cell's highest filled orbital is 79% on P, 11% on Zn and 6% on Ba, counting only what lies within spheres about the atoms.", "No self-trapped hole was found. From the likeliest starting structure it spread too far to count as localised in both functionals, even when the forces that it exerts on the atoms were artificially increased. So the trapping energy is given as 0. A large polaron, wider than the cell, isn't ruled out.", "The remaining notes are on the crystal's structure and ground state.", "At its size, the gap in r²SCAN+rVV10 is typically 20 to 40% too narrow, by our tests, and can be under half the real one."]}, "run_times": {"this_property": ["Our DFT code, r²SCAN single point, 2 runs (10 atoms): 11 s (48 k-points) and 21 s (162 k-points) on 4 vCPUs (AMD EPYC).", "Our DFT code, r²SCAN single point with band energies (10 atoms, 135 k-points, bands at 99 k-points): 15 s on 16 vCPUs (AMD EPYC).", "Our DFT code, r²SCAN single point with band energies (10 atoms, 135 k-points, bands at 8 k-points): 18 s on 4 vCPUs (AMD EPYC).", "Our DFT code, r²SCAN DFPT Γ-point phonons, permittivity and Born charges with their ground state (10 atoms, 135 k-points, further k-points of its own for the field's response): 72 s on 16 vCPUs (AMD EPYC)."]}}